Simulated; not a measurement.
{"formula": "CaAgZn", "space_group": "Ima2", "property": "Bader charges", "method": {"name": "r²SCAN, with Bader's analysis of the density", "program": "our DFT code", "known_error": "In our tests on over 100 crystals, our DFT code's and VASP's mean charges of an element differed by 0.01 e in the median, and by about 0.3 e at most, in perchlorates, where our DFT code's match a calculation with all the electrons."}, "notes": ["A Bader charge is not an oxidation state: in a salt it's usually smaller, and in an alloy it also counts how the atoms share the space.", "Our own script averages the atoms' charges, and gives any maximum of the density on a bond between two like atoms of a non-metal or metalloid to those atoms.", "Electrons between the atoms, as in an electride, count as an atom's unless the density has a maximum there."], "values": {"mean_charges_e": {"Ca": 1.38, "Ag": -0.85, "Zn": -0.53}, "mean_basin_volumes_Å3": {"Ca": 14.9, "Ag": 27.5, "Zn": 22.9}}, "structure": {"cell": {"a": 4.643, "b": 7.732, "c": 7.267}, "sites": [["Ca", "4b", 0.25, 0.1986, 0], ["Ag", "4b", 0.25, 0.6011, 0.1958], ["Zn", "4b", 0.25, 0.5754, 0.8165]], "relaxed_in": "r²SCAN", "starting_structure": "a calculated one from the Open Quantum Materials Database"}, "ground_state": {"method": "r²SCAN", "program": "our DFT code", "energy_above_hull_meV_per_atom": 3, "magnetic_order": "none"}, "run_times": {"this_property": ["Our DFT code, r²SCAN single point with Bader charges (6 atoms, 768 k-points): 40 s on 4 vCPUs (Intel Xeon)."]}}